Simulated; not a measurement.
{"formula": "TlAu(IO3)4", "space_group": "C2", "property": "Mössbauer parameters", "of": {"nucleus": "197Au"}, "method": {"name": "r²SCAN", "program": "dft", "known_error": "Those of linear gold(I) were 11 to 38% too small, and those of square-planar gold(III) up to 1.9 mm/s off, most of all where the measured one is near zero."}, "notes": ["Spin–orbit coupling is left out, which can move the gradients at and beside Tl, Au and I. In our tests it moved some heavy elements' by next to nothing, and Bi's in Bi₂Se₃ by over half.", "The remaining notes are on the crystal's structure and ground state.", "In our tests on compounds of Rh, Ir, Pd, Pt or Au with oxygen or a halogen, the gap in r²SCAN was typically 30 to 50% narrower than HSE06's, which may itself be too wide."], "values": {"sites": {"Au": {"isomer_shift_mm_per_s": null, "quadrupole_splitting_mm_per_s": 1.48, "Vzz_1e21_V_per_m2": 13.8, "asymmetry": 0.2, "Vzz_axis": "along b"}}}, "structure": {"cell": {"a": 13.696, "b": 5.499, "c": 8.434, "beta": 109.26}, "sites": [["Tl", "2a", 0, -0.0046, 0], ["Au", "2b", 0, 0.1844, 0.5], ["I", "4c", 0.1525, 0.4906, 0.3427], ["I", "4c", 0.1794, 0.4434, 0.8323], ["O", "4c", 0.0271, 0.5733, 0.2014], ["O", "4c", 0.1028, 0.1651, 0.7291], ["O", "4c", 0.1159, 0.1808, 0.406], ["O", "4c", 0.153, 0.6536, 0.5283], ["O", "4c", 0.201, 0.8526, 0.1956], ["O", "4c", 0.2007, 0.3199, 0.0394]], "relaxed_in": "r²SCAN", "starting_structure": "a guess, made by putting other elements into another crystal's structure, and relaxing or resizing it with learned potentials"}, "ground_state": {"method": "r²SCAN", "program": "dft", "energy_above_hull_meV_per_atom": 0, "magnetic_order": "none"}, "notes_on_the_results": {"notes": ["The parameters are for atoms at rest. Velocities are for the γ ray of 77.3 keV. The splitting has the sign of eQVzz, for the ground level's tabulated quadrupole moment Q of +547 mb (Stone, IAEA, INDC(NDS)-0833, 2021).", "At Au the isomer shift comes out as +0.73 mm/s.", "By Löwdin's projections in the DFT code, Au's d orbitals hold 8.98 electrons, and dxy + dx²−y² − (dxz + dyz)/2 − dz² is −0.73, with z along the axis of Vzz. These counts move charge from anions to cations, so they compare only between sites with like neighbours, and to about 0.03 electron. A positive imbalance makes Vzz more positive, but uneven p orbitals, which aren't counted, often outweigh it.", "The isomer shift is against a source in Pt, from the density at the nucleus by a straight line that is fitted to the measured shifts of 12 sites. It misses those by nearly a fifth of their range, so the shift isn't given as a value."]}, "run_times": {"this_property": ["r²SCAN single point with electric field gradients (18 atoms, 135 k-points): 1.7 min on 4 vCPUs (Intel Xeon).", "r²SCAN single point (18 atoms, 135 k-points): 32 s on 16 vCPUs (Intel Xeon).", "Together these used 15 vCPU-minutes."]}}